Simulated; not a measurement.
{"formula": "Rb3(CO3)F", "space_group": "R-3c", "property": "large polarons", "method": {"name": "r²SCAN, by Fröhlich's model and Feynman's solution of it, from the band masses, the Born charges and the vibrations at Γ", "program": "dft", "known_error": "In our tests on six simple semiconductors and halides, the electrons' coupling lay within 20% of the value that follows from measurements in five (listed by Devreese, arXiv:cond-mat/0004497) and was half of it in CuCl (whose measured phonon we took from memory), and holes, edges of d or f bands and compounds of Pb, Bi or Po weren't tested."}, "notes": ["Masses are in electron masses, at the polar phonons' energy from each band edge, and α is the Fröhlich coupling. The model leaves out short-range forces, which can trap a carrier whatever its α.", "The remaining notes are on the crystal's structure and ground state.", "The gap in r²SCAN is typically 20 to 30% too narrow, by our tests."], "caution": "Some of these results are doubtful; see the notes after them.", "values": {"electron_frohlich_coupling": 4.59, "electron_polaron_binding_meV": 157, "electron_polaron_mass_m_e": 1.7, "hole_frohlich_coupling": 15.9, "hole_polaron_binding_meV": null, "hole_polaron_mass_m_e": null, "mean_longitudinal_polar_phonon_meV": 32}, "structure": {"cell": {"a": 7.809, "c": 17.018}, "sites": [["Rb", "18e", 0.4283, 0, 0.25], ["C", "6a", 0, 0, 0.25], ["O", "18e", 0.8339, 0, 0.25], ["F", "6b", 0, 0, 0]], "relaxed_in": "r²SCAN", "starting_structure": "a measured one from the Crystallography Open Database"}, "ground_state": {"method": "r²SCAN", "program": "dft", "energy_above_hull_meV_per_atom": 6, "magnetic_order": "none"}, "notes_on_the_results": {"notes": ["ε∞ is 2.27 and ε₀ is 6.85, and 1/ε∞ − 1/ε₀, as a mean over directions, is 0.293. The longitudinal polar modes that screen most lie between 19 and 33 meV.", "Electrons, at Γ: the conductivity mass is 0.52, and α uses ⟨√m⟩² = 0.52. Summed over the polar modes, α is 4.59, and with a mean phonon of 32 meV the length √(ħ/2mω) is 15.1 Å. The polaron is bound by 157 meV, and its mass is 1.7.", "Holes, at Γ: the conductivity mass is 5.7, and α uses ⟨√m⟩² = 6.0. Summed over the polar modes, α is 15.91, and with a mean phonon of 31 meV the length √(ħ/2mω) is 4.5 Å. The polaron is bound by 932 meV, and its mass is 7300. The polaron's binding and mass count as no value, since so strongly coupled a carrier may well trap itself and hop, which a large polaron's model doesn't describe."]}, "run_times": {"this_property": ["r²SCAN DFPT Γ-point phonons, permittivity and Born charges with their ground state (16 atoms, 50 k-points, further k-points of its own for the field's response): 37 s on 16 vCPUs (AMD EPYC).", "r²SCAN single point with band energies (16 atoms, 50 k-points, bands at 56 k-points): 8 s on 16 vCPUs (AMD EPYC).", "Together these used 12 vCPU-minutes."]}}